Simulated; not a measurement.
{"title": "H* + H* → H₂(g), at the two atoms of one dimer (Si–H and Si–H) on H-covered Si(001)-2×1", "sort": "recombinative desorption", "process": "epitaxy on Si from the vapour, or its doping, pretreatment or contamination", "equation": "H* + H* → H₂(g)", "surface": "H-covered Si(001)-2×1: rows of dimers, eight to a cell. Each dangling bond bears H. The site is the two atoms of one dimer (Si and Si), which each bear H. In the equation, * marks a group on the surface.", "series": [{"series": "recombinative desorption, as the cover of the other sites changes (reaction: H* + H* → H₂(g); crystal: Si; face: (001)-2×1; at the two atoms of one dimer (Si–H and Si–H))", "what_changes": "the cover of the other sites", "here": "H"}, {"series": "recombinative desorption, as the reaction changes (crystal: Si; face: (001)-2×1; cover of the other sites: H; site: the two atoms of one dimer)", "what_changes": "the reaction", "here": "H* + H* → H₂(g), at the two atoms of one dimer (Si–H and Si–H)"}, {"series": "recombinative desorption, as the crystal changes (reaction: H* + H* → H₂(g); face: (001)-2×1; cover of the other sites: H; site: the two atoms of one dimer)", "what_changes": "the crystal", "here": "Si, at the two atoms of one dimer (Si–H and Si–H)"}, {"series": "recombinative desorption, as the crystal changes (reaction: H* + H* → H₂(g); face: (001)-2×1; cover of the other sites: H; strain: that of growth on Si; at the two atoms of one dimer (Si–H and Si–H))", "what_changes": "the crystal", "here": "Si"}, {"series": "recombinative desorption, as the face changes (reaction: H* + H* → H₂(g); crystal: Si; cover of the other sites: H)", "what_changes": "the face", "here": "(001)-2×1, at the two atoms of one dimer (Si–H and Si–H)"}, {"series": "recombinative desorption, as the site changes (reaction: H* + H* → H₂(g); crystal: Si; face: (001)-2×1; cover of the other sites: H)", "what_changes": "the site", "here": "at the two atoms of one dimer (Si–H and Si–H)"}, {"series": "recombinative desorption, as the site's atoms change (reaction: H* + H* → H₂(g); crystal: Si; face: (001)-2×1; cover of the other sites: H; site: the two atoms of one dimer)", "what_changes": "the site's atoms", "here": "at the two atoms of one dimer (Si–H and Si–H)"}, {"series": "recombinative desorption, as the strain changes (reaction: H* + H* → H₂(g); crystal: Si; face: (001)-2×1; cover of the other sites: H; at the two atoms of one dimer (Si–H and Si–H))", "what_changes": "the strain", "here": "none"}, {"series": "recombinative desorption, as the top layers change (reaction: H* + H* → H₂(g); crystal: Si; face: (001)-2×1; cover of the other sites: H; site: the two atoms of one dimer)", "what_changes": "the top layers", "here": "the crystal's own, at the two atoms of one dimer (Si–H and Si–H)"}, {"series": "recombinative desorption, as a guest atom changes (reaction: H* + H* → H₂(g); crystal: Si; face: (001)-2×1; cover of the other sites: H; at the two atoms of one dimer (Si–H and Si–H))", "what_changes": "a guest atom", "here": "none"}], "method": {"slab": "The slab has 7 atomic layers, and was built at the bulk's r²SCAN+rVV10 lattice constants. Its lowest two layers are held, as is the underside's ending of H. The top's reconstruction and cover were chosen, and weren't tested against others. For this record DFT relaxed all but the 64 held atoms of the slab's 160 (Si₁₁₂H₄₈), in a periodic cell of 15.37 by 15.37 Å at 90° (2.36 nm²) that is 25 Å high.", "dft": "Plane-wave PAW DFT in our DFT code, with a cutoff of 510 eV (around which the plane waves fade out), the single k-point (0.25, 0.25), Gaussian smearing of 0.02 eV and a dipole correction. Each gas is one molecule in a box, at the same cutoff. Structures were converged on r²SCAN+rVV10's own forces, to 0.03 eV/Å unless a doubt says otherwise, by our optimiser, in which a learned potential only chooses the next point. Each energy is then a single point with a search for lower electronic states, magnetic ones included. The values in HSE06-D3(BJ), rev-vdW-DF2 and RPBE are such single points on r²SCAN+rVV10's structures, and not those methods' own minima or saddles. RPBE has no dispersion term, so can put a state that dispersion binds, as it does a large adsorbed molecule, far too high.", "search": "Paths were searched with the potential PET-MAD (PET-MAD-S 1.6, learned from r²SCAN without spin), with D3(BJ) added. From 3 choices of reacting atoms it relaxed 96 poses with the bonds half made, tried to climb from 3 of them to saddles, and drove the bonds from 10 other starts, and found 13 paths, repeats included. 2 of the lowest paths were then tried in DFT. The record gives one that runs downhill from the gas if there is one, and otherwise the lowest, preferring those without side reactions. Each saddle has a negative curvature in DFT, and was followed down on both sides. A lower path, or another reaction altogether, may exist.", "clusters": "A value “on a cluster” is the slab's in HSE06-D3(BJ), plus the named method's less HSE06-D3(BJ)'s on H14Si9, which is cut from each structure around the reacting atoms, with H on its 12 cut bonds. A gas is its own cluster. Those runs are our DFT code's, all-electron and scalar-relativistic, with the functionals in x2c-TZVPPall with added diffuse functions, and with no counterpoise correction. CCSD(T) is on restricted Hartree–Fock orbitals, with a frozen core and frozen natural orbitals, in x2c-TZVPPall, and MP2 adds the step to x2c-QZVPPall with diffuse functions, without extrapolating. Whatever the cluster leaves out, such as most of a molecule's binding by dispersion, stays the hybrid's. As a test of the cut, the change from r²SCAN+rVV10 to HSE06-D3(BJ) in the barrier differs by 0.03 eV between cluster and slab, or 1% of that value.", "zero_point_terms": "They are harmonic, from the vibrations of 8 atoms at and around the reacting bonds, with all the others held. Each is for r²SCAN+rVV10's own states, and needn't suit a method whose value is between others."}, "known_errors": ["This sort of step missed our check against measurements. Against 6 measured barriers to the desorption of H₂ from Si, Ge and diamond, and of HCl and HBr from Ge, with zero-point terms added and the lowest of our mechanisms for each, r²SCAN+rVV10 was off by 0.33 eV on average (15% of their mean size), and too high in 4. On the same structures the error was 0.34 eV (15%) in HSE06-D3(BJ), 0.43 eV (19%) in rev-vdW-DF2, 0.49 eV (21%) in RPBE. Of 8 differences over 0.3 eV between those cases, r²SCAN+rVV10 had the right sign in 8, and was off by 0.63 eV (39%) on average. Most of the references rest on desorption peaks with an assumed prefactor, and are uncertain by about 15%. The largest misses, on diamond, are each for one mechanism. ", "In 94 random steps of this kind, a second search with two to four times the tries found a path more than 0.1 eV lower, or one with no barrier, in 6, where barriers averaged 1.0 eV. Six slower ones hadn't ended, and neither search can find a mechanism that wasn't among its routes.", "On our structures, mostly of non-metals, VASP's single points repeated 133 of r²SCAN+rVV10's barriers to 0.008 eV on average (1% of their mean size), and 159 reaction energies to 0.012 eV (1%). A finer k-mesh moved such values by under 0.01 eV on average (under 1%), and by 0.17 eV at most.", "Energies are electronic ones, extrapolated to no smearing, with no zero-point, thermal or entropy terms and no spin–orbit coupling. They hold for this slab and coverage, and the slab's size wasn't varied for this case."], "reacting_bonds": {"site_and_mechanism": "the two groups join and leave", "bonds_to_form": ["H159–H160"], "bonds_to_break": ["Si11–H159", "Si12–H160"], "pairs_that_the_search_drew_together": ["Si11–H160"]}, "outcome": "One saddle was found on the path.", "values": [{"quantity": "barrier", "definition": "The energy of the saddle less that of the surface before the step.", "eV": {"r²SCAN+rVV10": 2.69, "CCSD(T) on a cluster": 2.88, "HSE06-D3(BJ)": 2.65, "rev-vdW-DF2": 2.52, "RPBE": 2.54, "ωB97M-V on a cluster": 2.86}, "agreement": "The slab's 3 methods with dispersion span 0.17 eV, or 6% of r²SCAN+rVV10's value.", "zero_point_term_to_add_eV": {"r²SCAN+rVV10": -0.1}}, {"quantity": "reverse barrier", "definition": "The energy of the saddle less that of the path's end.", "eV": {"r²SCAN+rVV10": 0.51, "CCSD(T) on a cluster": 0.73, "HSE06-D3(BJ)": 0.53, "rev-vdW-DF2": 0.61, "RPBE": 0.67, "ωB97M-V on a cluster": 0.64}, "agreement": "The slab's 3 methods with dispersion span 0.10 eV, or 20% of r²SCAN+rVV10's value.", "zero_point_term_to_add_eV": {"r²SCAN+rVV10": 0.02}}, {"quantity": "reaction energy", "definition": "The energy of the products apart less that of the surface before the step. It's negative where the step releases energy. The surface after is the lowest of 3 relaxed forms.", "eV": {"r²SCAN+rVV10": 2.23, "CCSD(T) on a cluster": 2.19, "HSE06-D3(BJ)": 2.2, "rev-vdW-DF2": 1.97, "RPBE": 1.85, "ωB97M-V on a cluster": 2.31}, "agreement": "The slab's 3 methods with dispersion agree on the sign, and span 0.26 eV, or 12% of r²SCAN+rVV10's value. RPBE, without dispersion, has the same sign as r²SCAN+rVV10.", "zero_point_term_to_add_eV": {"r²SCAN+rVV10": -0.16}}, {"quantity": "reaction energy before anything leaves", "definition": "The energy of the path's end less that of the surface before the step.", "eV": {"r²SCAN+rVV10": 2.18, "CCSD(T) on a cluster": 2.15, "HSE06-D3(BJ)": 2.12, "rev-vdW-DF2": 1.91, "RPBE": 1.86, "ωB97M-V on a cluster": 2.23}, "agreement": "The slab's 3 methods with dispersion agree on the sign, and span 0.27 eV, or 12% of r²SCAN+rVV10's value. RPBE, without dispersion, has the same sign as r²SCAN+rVV10.", "zero_point_term_to_add_eV": {"r²SCAN+rVV10": -0.11}}, {"quantity": "desorption energy of what leaves", "definition": "The energy of the products apart less that of the path's end. It includes the surface's relaxation afterwards, and no barrier to it was searched for.", "eV": {"r²SCAN+rVV10": 0.04, "CCSD(T) on a cluster": 0.04, "HSE06-D3(BJ)": 0.08, "rev-vdW-DF2": 0.06, "RPBE": -0.02, "ωB97M-V on a cluster": 0.08}, "agreement": "The slab's 3 methods with dispersion agree on the sign, and span 0.04 eV.", "zero_point_term_to_add_eV": {"r²SCAN+rVV10": -0.05}}], "rate_constants": {"about": "log₁₀ of rates in s⁻¹ over one saddle at one site, by harmonic transition-state theory. Each takes its method's energies, and r²SCAN+rVV10's quantum vibrations of the atoms that the zero-point terms cover, with those under 50 cm⁻¹ raised to that. The spread is that of the methods with dispersion. It isn't the whole error, since tunnelling, other paths, anharmonic motion and the other atoms' entropy are left out. None is given where a barrier is too low for the theory, or from a molecule that the method binds by under 3kT. They haven't been checked against measurements, and aren't rates of growth or etching.", "tables": [{"of": "From the surface before the step over the saddle.", "rates": [{"celsius": 400, "log10_per_second": {"r²SCAN+rVV10": -6.2, "CCSD(T) on a cluster": -7.7, "HSE06-D3(BJ)": -5.9, "rev-vdW-DF2": -5.0, "RPBE": -5.1, "ωB97M-V on a cluster": -7.5}, "spread_in_decades": 2.7}, {"celsius": 600, "log10_per_second": {"r²SCAN+rVV10": -1.7, "CCSD(T) on a cluster": -2.8, "HSE06-D3(BJ)": -1.5, "rev-vdW-DF2": -0.7, "RPBE": -0.8, "ωB97M-V on a cluster": -2.7}, "spread_in_decades": 2.1}, {"celsius": 800, "log10_per_second": {"r²SCAN+rVV10": 1.1, "CCSD(T) on a cluster": 0.2, "HSE06-D3(BJ)": 1.3, "rev-vdW-DF2": 1.9, "RPBE": 1.8, "ωB97M-V on a cluster": 0.3}, "spread_in_decades": 1.7}, {"celsius": 1000, "log10_per_second": {"r²SCAN+rVV10": 3.1, "CCSD(T) on a cluster": 2.3, "HSE06-D3(BJ)": 3.2, "rev-vdW-DF2": 3.7, "RPBE": 3.7, "ωB97M-V on a cluster": 2.4}, "spread_in_decades": 1.4}]}]}, "notes": ["HSE06-D3(BJ)'s values, and those on a cluster that build on them, are less sure, since the program warned of the path's end and the surface after the step (dispersion reference change)."], "states": {"about": "All of these are r²SCAN+rVV10's, unless a key names another method. An atom's number is its place in the cell, and a bonded neighbour is any atom within about 1.3 times the sum of the covalent radii, which at a saddle can be a mere contact. Energies count from the surface before the step, with any arriving gas far away. An imaginary wavenumber is from DFT's curvature along a direction that the optimiser's model gave, so its size is a lower limit. Stiff vibrations are the harmonic ones above 1300 cm⁻¹, of the atoms around the reacting bonds alone. Bader's charges are left out where their basins were doubtful, and on a slab with covalent bonds between like atoms, where their signs can mislead. Löwdin's are on another scale, and are too positive by the electrons that their orbitals miss, as their mean shows. A slab's gap and edges are those of the whole thin slab at its k-points, surface states and underside included, so they aren't the material's own. Those points omit Γ, so they can overstate even the slab's gap, and serve only to compare states. Where a molecule has no bound empty level, its LUMO is a state of its box. The dipole is the whole cell's, and is positive where its positive end is on top.", "in_order": [{"state": "the surface before the step", "is": "a minimum", "energy_eV": 0.0, "lengths_Å": {"H159–H160": 3.48, "Si11–H159": 1.49, "Si12–H160": 1.49, "Si11–H160": 3.26}, "stiff_vibrations_per_cm": [2154, 2161], "bonded_neighbours_Å": {"Si11": "H159 1.49, Si27 2.36, Si23 2.36, Si12 2.41", "Si12": "H160 1.49, Si28 2.36, Si24 2.36, Si11 2.41", "H159": "Si11 1.49", "H160": "Si12 1.49"}, "loewdin_charges_e": {"Si11": 0.15, "Si12": 0.15, "H159": -0.04, "H160": -0.04, "mean of all atoms": 0.04}, "gap_eV": {"r²SCAN+rVV10": 1.98, "HSE06-D3(BJ)": 2.43}, "band_edges_from_the_vacuum_eV": {"r²SCAN+rVV10": {"highest_filled": -5.37, "lowest_empty": -3.4}, "HSE06-D3(BJ)": {"highest_filled": -5.62, "lowest_empty": -3.19}}, "dipole_e_Å": 0.21}, {"state": "the path's start", "is": "a minimum", "energy_eV": 0.0, "lengths_Å": {"H159–H160": 3.47, "Si11–H159": 1.49, "Si12–H160": 1.49, "Si11–H160": 3.26}}, {"state": "the saddle", "is": "a saddle", "energy_eV": 2.69, "lengths_Å": {"H159–H160": 0.96, "Si11–H159": 1.69, "Si12–H160": 2.12, "Si11–H160": 1.73}, "angles_deg": {"Si11–H159–H160": 76, "Si12–H160–H159": 149}, "imaginary_wavenumber_per_cm": 834, "stiff_vibrations_per_cm": [1451, 1883], "bonded_neighbours_Å": {"Si11": "H159 1.69, H160 1.73, Si23 2.34, Si27 2.34, Si12 2.42", "Si12": "Si24 2.38, Si28 2.38, Si11 2.42", "H159": "H160 0.96, Si11 1.69", "H160": "H159 0.96, Si11 1.73"}, "loewdin_charges_e": {"Si11": 0.26, "Si12": -0.22, "H159": 0.05, "H160": 0.15, "mean of all atoms": 0.04}, "gap_eV": {"r²SCAN+rVV10": 1.67, "HSE06-D3(BJ)": 2.07}, "dipole_e_Å": 0.24}, {"state": "the path's end", "is": "a minimum", "energy_eV": 2.18, "lengths_Å": {"H159–H160": 0.74, "Si11–H159": 3.19, "Si12–H160": 4.02, "Si11–H160": 3.07}, "stiff_vibrations_per_cm": [4381], "bonded_neighbours_Å": {"Si11": "Si12 2.31, Si27 2.33, Si23 2.33", "Si12": "Si11 2.31, Si28 2.38, Si24 2.38", "H159": "H160 0.74", "H160": "H159 0.74"}, "loewdin_charges_e": {"Si11": 0.23, "Si12": -0.15, "H159": 0.04, "H160": 0.04, "mean of all atoms": 0.04}, "gap_eV": {"r²SCAN+rVV10": 1.23, "HSE06-D3(BJ)": 1.62}, "dipole_e_Å": 0.16}, {"state": "the surface after the step", "is": "a minimum", "bonded_neighbours_Å": {"Si11": "Si12 2.30, Si23 2.33, Si27 2.33", "Si12": "Si11 2.30, Si28 2.38, Si24 2.38"}, "loewdin_charges_e": {"Si11": 0.22, "Si12": -0.14, "mean of all atoms": 0.04}, "gap_eV": {"r²SCAN+rVV10": 1.17, "HSE06-D3(BJ)": 1.56}, "band_edges_from_the_vacuum_eV": {"r²SCAN+rVV10": {"highest_filled": -5.14, "lowest_empty": -3.97}, "HSE06-D3(BJ)": {"highest_filled": -5.33, "lowest_empty": -3.77}}, "dipole_e_Å": 0.14}, {"state": "the leaving gas", "is": "a molecule of H₂", "lengths_Å": {"H159–H160": 0.74}, "stiff_vibrations_per_cm": [4428], "bonded_neighbours_Å": {"H159": "H160 0.74", "H160": "H159 0.74"}, "loewdin_charges_e": {"H159": 0.04, "H160": 0.04, "mean of all atoms": 0.04}, "homo_lumo_gap_eV": {"r²SCAN+rVV10": 10.91, "HSE06-D3(BJ)": 11.49}}]}, "structures": {"about": "Positions in Å of the reacting groups and the atoms that hold them, with the vacuum along +z. The slab is periodic in its plane, so two bonded atoms may be printed a cell apart. The minima and saddles are r²SCAN+rVV10's.", "the path's start": "Si11 8.41 7.69 14.99; Si12 10.81 7.69 14.99; Si23 7.80 5.76 13.77; Si24 11.42 5.77 13.77; Si27 7.80 9.61 13.77; Si28 11.42 9.61 13.77; H159 7.87 7.69 16.38; H160 11.35 7.69 16.38", "the saddle": "Si11 8.61 7.69 14.65; Si12 10.96 7.69 15.21; Si23 7.80 5.69 13.73; Si24 11.41 5.82 13.80; Si27 7.80 9.68 13.73; Si28 11.41 9.56 13.80; H159 8.19 7.69 16.29; H160 9.15 7.69 16.30", "the path's end": "Si11 8.76 7.69 14.53; Si12 10.97 7.69 15.21; Si23 7.79 5.72 13.76; Si24 11.41 5.82 13.80; Si27 7.79 9.66 13.76; Si28 11.41 9.56 13.80; H159 6.89 7.63 17.12; H160 7.59 7.62 17.37"}, "run_times": ["relaxations with the learned potential PET-MAD and D3(BJ) (160 atoms): 26 s on 8 vCPUs (AMD EPYC).", "search for the step's paths with the learned potential PET-MAD and D3(BJ) (160 atoms): 762 s on 16 vCPUs (AMD EPYC).", "r²SCAN+rVV10 relaxation in our DFT code, with the learned potential PET-MAD choosing the steps, 4 runs (158 to 160 atoms): 40 to 61 s each on 16 vCPUs (AMD EPYC).", "r²SCAN+rVV10 single point in our DFT code, with a search for lower electronic states, 8 runs (158 to 160 atoms): 107 to 281 s each on 16 vCPUs (AMD EPYC).", "r²SCAN+rVV10 search for saddles and their ends in our DFT code, with the learned potential PET-MAD choosing the steps (160 atoms): 1,281 s on 16 vCPUs (AMD EPYC).", "r²SCAN+rVV10 relaxation of a molecule in our DFT code, with the learned potential PET-MAD choosing the steps (2 atoms): 10 s on 8 vCPUs (AMD EPYC).", "r²SCAN+rVV10 single point of a molecule in our DFT code, with a search for lower electronic states (2 atoms): 15 s on 8 vCPUs (AMD EPYC).", "rev-vdW-DF2 single point of a molecule in our DFT code, with a search for lower electronic states (2 atoms): 9 s on 8 vCPUs (AMD EPYC).", "RPBE single point of a molecule in our DFT code, with a search for lower electronic states (2 atoms): 6 s on 8 vCPUs (AMD EPYC).", "HSE06-D3(BJ) single point of a molecule in our DFT code, with a search for lower electronic states (2 atoms): 9 s on 8 vCPUs (AMD EPYC).", "rev-vdW-DF2 single point in our DFT code, with a search for lower electronic states (160 atoms): 52 s on 16 vCPUs (AMD EPYC).", "RPBE single point in our DFT code, with a search for lower electronic states (160 atoms): 42 s on 16 vCPUs (AMD EPYC).", "HSE06-D3(BJ) single point in our DFT code, with a search for lower electronic states (160 atoms): 21 s on one H200.", "rev-vdW-DF2 single points on 3 structures in our DFT code, with a search for lower electronic states (160 atoms): 203 s on 16 vCPUs (AMD EPYC).", "RPBE single points on 3 structures in our DFT code, with a search for lower electronic states (160 atoms): 137 s on 16 vCPUs (AMD EPYC).", "HSE06-D3(BJ) single points on 3 structures in our DFT code, with a search for lower electronic states (160 atoms): 55 s on one H200.", "r²SCAN+rVV10 force constants by finite differences in our DFT code, 4 runs (158 to 160 atoms): 402 to 433 s each on 16 vCPUs (AMD EPYC).", "r²SCAN+rVV10 force constants by finite differences in our DFT code (2 atoms): 20 s on 8 vCPUs (AMD EPYC).", "single points of a molecule or a capped cluster in HSE06-D3(BJ), ωB97M-V, r²SCAN+rVV10, in a triple-zeta basis, in our DFT code, 5 runs (2 to 23 atoms): 3 to 25 s each on 8 vCPUs (AMD EPYC).", "CCSD(T) of a molecule or a capped cluster in a triple-zeta basis, with MP2 in a quadruple-zeta one, in our DFT code, 4 runs (21 to 23 atoms): 56 to 81 s each on 32 vCPUs (AMD EPYC).", "CCSD(T) of a molecule or a capped cluster in a triple-zeta basis, with MP2 in a quadruple-zeta one, in our DFT code (2 atoms): 3 s on 8 vCPUs (AMD EPYC)."]}